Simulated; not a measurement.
{"formula": "Bi3InS6", "space_group": "P2_1/m", "property": "relaxed structure and formation energy", "method": {"name": "r²SCAN+rVV10", "program": "dft", "known_error": "On layered crystals in our tests, it missed measured formation enthalpies by 0.08 eV per atom and volumes by 1.9% on average. Its competing phases and elements may have used any of our builds. Put on one zero, their energies agreed within 0.13 meV per atom in nine of ten, but about one magnetic run in fifty ended in another state."}, "notes": ["A learned potential took the relaxation's first steps, and DFT finished it. No distortion of lower symmetry was looked for, except any that an order of spins or orbitals brings, so the crystal may be unstable against one.", "The values with spin–orbit coupling rest on a further run, with no atom moved. All the others leave it out. In our tests on four compounds of Pb, formation energies lay 0.12 eV per atom below measured enthalpies on average without the coupling, and 0.03 below with it.", "The hull is built from a list of measured and predicted phases of these elements, in the same method. Most of those were relaxed by a learned potential and then loosely by DFT, which in a few left the potential's cell as it was.", "Without spin–orbit coupling, which lowers free atoms of Tl, Pb, Bi and Po, the cohesive energy is too high.", "A label such as Bi1 counts that element's sites, in the structure's order.", "The formation energy is relative to rhombohedral Bi, fcc In and orthorhombic S₈.", "Without spin–orbit coupling, the gap in r²SCAN+rVV10 of a compound of Pb, Bi or Po can be far wider than the real one, as it is in PbTe and Bi₂Te₃.", "With spin–orbit coupling a gap in r²SCAN+rVV10 is usually too narrow, so it needn't be nearer the real one than the gap without."], "caution": "Some of these results are doubtful; see the notes after them.", "structure": {"cell": {"a": 9.125, "b": 3.938, "c": 13.692, "beta": 87.48}, "sites": [["Bi", "2e", -0.0026, 0.25, 0.1544], ["Bi", "2e", 0.4789, 0.25, 0.7119], ["Bi", "2e", 0.818, 0.25, 0.4685], ["In", "2e", 0.6648, 0.25, 0.9588], ["S", "2e", 0.0901, 0.25, 0.4067], ["S", "2e", 0.157, 0.25, 0.9815], ["S", "2e", 0.1956, 0.25, 0.6901], ["S", "2e", 0.4996, 0.25, 0.1108], ["S", "2e", 0.4651, 0.25, 0.4093], ["S", "2e", 0.8196, 0.25, 0.7988]], "relaxed_in": "r²SCAN+rVV10", "before_relaxation": {"source": "a calculated one from the Alexandria database", "space_group": "P2_1/m", "cell": {"a": 12.249, "b": 4.078, "c": 12.259, "beta": 99.63}, "sites": [["Bi", "2e", 0.0801, 0.25, 0.1247], ["Bi", "2e", 0.4181, 0.25, 0.6348], ["Bi", "2e", 0.8643, 0.25, 0.4596], ["In", "2e", 0.5972, 0.25, 0.9386], ["S", "2e", 0.0564, 0.25, 0.3836], ["S", "2e", 0.0777, 0.25, 0.9101], ["S", "2e", 0.2248, 0.25, 0.6899], ["S", "2e", 0.5321, 0.25, 0.1258], ["S", "2e", 0.6261, 0.25, 0.5051], ["S", "2e", 0.7467, 0.25, 0.8375]]}}, "values": {"formation_energy_eV_per_atom": -0.51, "energy_above_hull_meV_per_atom": 29, "cohesive_energy_eV_per_atom": 3.38, "band_gap_eV": 1.02, "gap_is_direct": false, "least_direct_gap_eV": 1.12, "density_g_per_cm3": 6.31, "volume_Å3_per_atom": 24.57, "magnetic_order": "none", "formation_energy_with_spin_orbit_eV_per_atom": -0.422, "band_gap_with_spin_orbit_eV": 0.62, "least_direct_gap_with_spin_orbit_eV": 0.71, "dimensions_of_bonding": 2, "is_polar": false, "nearest_neighbours_Å": {"In–S": 2.52, "Bi–S": 2.59}, "neighbours": {"Bi1": "7 S (3 at 2.68 to 2.72 and 4 at 3.09 to 3.34 Å) [1 more S at 3.59 Å]", "Bi2": "6 S (3 at 2.61 to 2.62 and 3 at 3.14 to 3.38 Å)", "Bi3": "6 S (5 at 2.59 to 2.94 and 1 at 3.36 Å) [2 more S at 3.60 Å]", "In": "6 S at 2.52 to 2.70 Å [InS₆ octahedron, angles 86 to 96°]", "S1": "3 Bi (1 at 2.59 and 2 at 2.76 Å)", "S2": "2 In at 2.70 Å and 3 Bi (1 at 2.72 and 2 at 3.09 Å)", "S3": "5 Bi (1 at 2.62, 2 at 2.94 and 2 at 3.34 Å)", "S4": "3 In (1 at 2.52 and 2 at 2.68 Å) and 2 Bi at 3.14 Å", "S5": "3 Bi (2 at 2.61 and 1 at 3.36 Å, the nearest two 98° apart)", "S6": "1 In at 2.55 Å and 3 Bi (2 at 2.68 and 1 at 3.38 Å)"}, "shortest_distances_of_other_pairs_Å": {"In–In": 3.73, "Bi–In": 3.85, "Bi–Bi": 3.94}, "lowest_mixture_of_other_formulas": [{"formula": "Bi2S3", "space_group": "Pnma", "share_of_atoms": 0.5, "formation_energy_eV_per_atom": -0.454, "structure_is_from": "the Materials Project"}, {"formula": "BiInS3", "space_group": "Pnma", "share_of_atoms": 0.5, "formation_energy_eV_per_atom": -0.623, "structure_is_by_analogy": true}], "energy_above_that_mixture_meV_per_atom": 29}, "notes_on_the_results": {"notes": ["The crystal's relaxation moved far from the starting structure.", "Through its 7 S, Bi1 shares faces with 2 Bi, edges with 3 Bi and 3 In, and corners with 6 Bi and 2 In. Through its 6 S, Bi2 shares a face with 1 In, edges with 4 Bi, and corners with 4 Bi (Bi–S–Bi 115 to 133°) and 4 In. Through its 6 S, Bi3 shares edges with 7 Bi, and corners with 2 Bi (Bi–S–Bi 146°). Through its 6 S, In shares a face with 1 Bi, edges with 3 Bi and 4 In, and corners with 6 Bi.", "The strongest bonds, judged by their lengths, form layers and chains, and the shortest contact between those is Bi–S at 3.14 Å.", "Another structure of this formula, one from Alexandria in space group Cmc2_1, lies 33 meV per atom above the crystal.", "No moments survive from a start with parallel spins.", "The band gap is indirect, from the zone-boundary point k = (0.5, 0, 0) to Γ. The least direct gap lies at the zone-boundary point k = (0.5, 0, 0). Here k is in the reciprocal axes of the conventional cell."]}, "run_times": {"relaxation_and_ground_state": ["The learned potential PET-MAD, first guess at the structure, which DFT may not use (20 atoms): 16 s on 4 vCPUs (AMD EPYC).", "r²SCAN+rVV10 single point (20 atoms, 18 k-points, spin-polarised): 13 s on 16 vCPUs (AMD EPYC).", "r²SCAN+rVV10 single point (20 atoms, 16 k-points): 11 s on 4 vCPUs (AMD EPYC).", "r²SCAN+rVV10 relaxation, 3 runs (20 atoms): from 16 s (20 k-points, 8 steps) to 49 s (18 k-points, 26 steps) on 16 vCPUs (AMD EPYC), summing to 84 s.", "r²SCAN+rVV10 single point with band energies, 2 runs (20 atoms, 20 k-points): 10 s (bands at 24 k-points) and 41 s (bands at 54 k-points) on 16 vCPUs (AMD EPYC).", "r²SCAN+rVV10+SOC single point with band energies, 2 runs (20 atoms, 16 k-points): 18 s (bands at 11 k-points) and 24 s (with a search for the band edges over many further k-points) on 16 vCPUs (AMD EPYC).", "Together these used 52 vCPU-minutes."]}}